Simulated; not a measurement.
{"formula": "CoTiO3", "space_group": "R-3", "property": "relaxed structure and ground state", "method": {"name": "PBE+D3", "program": "dft", "in_general": "The crystal is relaxed with density functional theory in a plane-wave PAW code, using PBE+D3, with spin. That is PBE, a GGA functional, with the D3(BJ) correction for dispersion forces. DFT starts from a learned potential's guess (PET-MAD or PET-OMat) where that lies near the starting structure, and from the starting structure too where the guess goes far. A few collinear magnetic orders are tried wherever a moment survives, and the relaxation keeps the starting symmetry unless such an order lowers it. All this is at 0 K, for perfectly ordered crystals, without zero-point energy, spin–orbit coupling or a Hubbard U."}, "caution": "Some of these results are doubtful; see the notes after them.", "values": {"volume_Å3_per_atom": 10.15, "density_g_per_cm3": 5.07, "formation_energy_eV_per_atom": -2.099, "band_gap_eV": 0.1, "least_direct_gap_eV": 0.18, "magnetic_order": "antiferromagnetic", "net_spin_moment_μB_per_formula_unit": 0.0, "largest_atomic_spin_moment_μB": 2.41}, "structure": {"cell": {"a": 5.033, "c": 13.873}, "sites": [["Co", "6c", 0, 0, 0.1477], ["Ti", "6c", 0, 0, 0.3551], ["O", "18f", 0.0184, 0.3654, 0.9199]], "relaxed_in": "PBE+D3", "starting_structure": "a measured one from the Crystallography Open Database", "before_relaxation": {"space_group": "R-3", "cell": {"a": 5.065, "c": 13.92}, "sites": [["Co", "6c", 0, 0, 0.1451], ["Ti", "6c", 0, 0, 0.3535], ["O", "18f", 0.0203, 0.3777, 0.9217]]}}, "measured": ["Measured at an unlisted temperature: a = 5.065 Å and c = 13.920 Å (Newnham et al., Acta Crystallographica 17, 240, 1964; COD 2310633). The relaxed volume is 1.6% smaller. In the measured cell, the relaxed fractional coordinates put every atom within 0.07 Å of its measured place."], "notes_on_the_results": {"notes": ["Relaxed CoTiO₃: space group R-3, 10 atoms in the primitive cell, 10.15 Å³ per atom, 5.07 g/cm³", "Neighbours: Co has 6 O (3 at 2.02 and 3 at 2.13 Å) [CoO₆ octahedron, angles 78 to 100°]. Ti has 6 O (3 at 1.88 and 3 at 2.10 Å) [TiO₆ octahedron, uneven bonds, angles 80 to 103°]. O has 2 Ti at 1.88 and 2.10 Å and 2 Co at 2.02 and 2.13 Å. The shortest Co–Ti distance is 2.88 Å, Co–Co 2.95 Å and Ti–Ti 2.97 Å.", "Formation energy: −2.099 eV per atom, from ferromagnetic hcp Co (space group P6_3/mmc), ω-Ti (space group P6/mmm; PBE+D3 puts this form 15 meV per atom lower than hcp Ti) and O₂ molecules.", "D3's coefficients for Co aren't steady in this crystal. As its lengths go from 85% to 102%, their change moves D3's energy by 14.7 meV per atom, by the program s-dftd3. In our tests of HSE06+D3, crystals in which it moved by over 8 meV per atom typically came out 2% larger in volume than in r²SCAN+rVV10, and others 3% smaller. So this cell and its energy may be false.", "Magnetism: antiferromagnetic, with no net moment. Spins are parallel out to 2.95 Å, and opposed in all of the Co–Co pairs at 4.10 Å and in none at 5.03 Å. The spins form alternating (001) layers, 4.6 Å apart. The moments within atomic spheres, whose radii are about 0.4 of each atom's shortest bond and so grow with it, are Co ±2.41, Ti ±0.06, O ±0.08 μB.", "This is the lowest state found from ten collinear starts. On the structure relaxed from parallel spins, rougher runs with fewer k-points give the states these energies in meV per Co, by the share of Co–Co pairs that are opposed: this order (none at 2.95 Å and all at 4.10 Å), −6.8; parallel, 0; 1/3 at 2.95 Å and half at 4.10 Å, +17.8; 1/3 at 2.95 Å and none at 4.10 Å, +17.9; all at 2.95 Å and all at 4.10 Å, +67. With the full k-points, and relaxed only where that promised a gain, this state lies 7.1 meV per Co below parallel spins. This order promised next to none, so its structure is the one to which the parallel start relaxed. The list leaves out further states, from +19.8 up.", "Band gap (PBE+D3): 0.10 eV, indirect. The least direct gap is 0.18 eV. That is in the zone of the magnetic cell, which is twice as large as the crystal's primitive cell and folds its bands."], "on_the_method": {"caveats": ["D3's coefficients for Co aren't steady in this crystal. As its lengths go from 85% to 102%, their change moves D3's energy by 14.7 meV per atom, by the program s-dftd3. In our tests of HSE06+D3, crystals in which it moved by over 8 meV per atom typically came out 2% larger in volume than in r²SCAN+rVV10, and others 3% smaller. So this cell and its energy may be false.", "D3's coefficients change steeply with this crystal's size, which may have given it a false cell, energy, modulus or magnetic order."]}}, "run_times": {"this_calculation": ["PBE+D3 single point, 8 runs: from 7 s (10 atoms, 6×6×6 k-mesh, light settings) to 24 s (10 atoms, 98 k-points, spin-polarised) on 4 vCPUs (Intel Xeon), summing to 2.4 min.", "PBE+D3 single point, 8 runs (spin-polarised): from 7 s (20 atoms, 108 k-points, light settings) to 30 s (40 atoms, 64 k-points, light settings) on 16 vCPUs (Intel Xeon), summing to 2.5 min.", "PBE+D3 relaxation, 2 runs (10 atoms, 432 k-points): 19 s (9 steps) and 48 s (spin-polarised, 8 steps) on 16 vCPUs (Intel Xeon).", "PBE+D3 single point with band energies, 2 runs (20 atoms, 500 k-points, spin-polarised): 22 s (bands at 26 k-points) and 49 s (bands at 119 k-points) on 16 vCPUs (Intel Xeon).", "s-dftd3, D3 dispersion energies at several volumes (10 atoms): 1 s on 4 vCPUs (AMD EPYC).", "Together these used 87 vCPU-minutes."]}}